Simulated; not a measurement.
{"formula": "GaSe2", "space_group": "P-1", "property": "one free layer's structure and bands, and the energy to peel it off the crystal", "method": {"name": "r²SCAN+rVV10, with HSE06 for the gap that is marked so", "program": "dft", "known_error": "In our tests its exfoliation energies lay within the wide scatter of measurements for three crystals and 35% under the one measurement for a fourth, the gaps of 11 monolayers were on average a fifth narrower than tunnelling spectra give on a substrate (which itself narrows them), and the ionisation energies of three dichalcogenides were within 0.15 eV of the usual values on a substrate, so that with the narrow gaps their affinities came out 0.4 to 0.6 eV too large, while wide-gap BN's ionisation energy was 1.5 eV too small. Those tests were all without HSE06."}, "notes": ["Energies are for each Å² that the layer has in the crystal.", "Here k is in the reciprocal vectors of the layer's cell.", "The layer's values leave out spin–orbit coupling.", "The shortest contact between the crystal's layers is Se–Se.", "The layer was relaxed with about 14 Å of vacuum between its images, keeping its symmetry, and wasn't tested for distortions or unstable vibrations. Its cell is converged to about 0.3% by its stress, with any steps made between relaxations in fixed cells.", "The space group and the ground state are the bulk crystal's, as are the sizes of the errors in the later notes, though their warnings about the method hold for the layer too."], "caution": "Some of these results are doubtful; see the notes after them.", "structure": {"free_layer": {"layer_group_in_its_standard_setting": "p-1", "cell": {"a": 3.838, "b": 7.126, "gamma": 95.88}, "columns": ["element", "x", "y", "height_Å"], "atoms": [["Ga", 0.2746, 0.1503, -0.733], ["Ga", 0.7254, 0.8497, 0.733], ["Se", 0.7452, 0.9678, -1.599], ["Se", 0.3762, 0.4757, -1.084], ["Se", 0.6238, 0.5243, 1.084], ["Se", 0.2548, 0.0321, 1.599]], "relaxed_in": "r²SCAN+rVV10"}, "bulk_crystal": {"cell": {"a": 3.874, "b": 5.963, "c": 7.444, "alpha": 112.6, "beta": 100.64, "gamma": 91.3}, "sites": [["Ga", "2i", 0.1842, 0.3622, 0.3104], ["Se", "2i", 0.0975, 0.3033, 0.9743], ["Se", "2i", 0.2774, 0.7881, 0.5628]], "relaxed_in": "r²SCAN+rVV10", "starting_structure": "a calculated one from the Alexandria database"}}, "values": {"exfoliation_energy_meV_per_Å2": 18.3, "exfoliation_energy_meV_per_atom": 86, "layer_band_gap_eV": 1.08, "layer_gap_is_direct": null, "layer_least_direct_gap_eV": 1.13, "layer_least_direct_gap_at": "Γ", "layer_band_gap_hse06_eV": 1.69, "layer_ionisation_energy_eV": 4.88, "layer_electron_affinity_eV": 3.8, "layer_magnetic_order": "none", "layer_thickness_between_outermost_nuclei_Å": 3.2, "layer_strain_when_freed_percent": {"least": -6.4, "greatest": 2.5}, "layer_spacing_in_the_crystal_Å": 5.48, "shortest_contact_between_layers_Å": 3.53}, "ground_state": {"method": "r²SCAN+rVV10", "program": "dft", "energy_above_hull_meV_per_atom": 98, "magnetic_order": "none"}, "notes_on_the_results": {"notes": ["The layer's gap comes out indirect, with its valence top at a point near k = (0.11, 0.07) and its conduction bottom at Γ, but by under 0.1 eV, too little for the method to settle.", "In HSE06, by the DFT code, at the same positions and without spin–orbit coupling, the layer's gap is 1.69 eV, direct or nearly so. The crystal's gap in HSE06 is 1.51 eV.", "The remaining notes are on the crystal's structure and ground state.", "At its size, the gap in r²SCAN+rVV10 is typically 20 to 40% too narrow, by our tests, and can be under half the real one."]}, "run_times": {"this_property": ["r²SCAN+rVV10 single point, 8 runs (6 atoms, 280 k-points): 6 to 11 s each on 16 vCPUs (AMD EPYC), summing to 74 s.", "r²SCAN+rVV10 single point, 2 runs (6 atoms, cell with vacuum): 12 s (24 k-points) and 15 s (40 k-points) on 4 vCPUs (AMD EPYC).", "r²SCAN+rVV10 relaxation in a fixed cell, 8 runs (6 atoms, 40 k-points, cell with vacuum): from 6 s (5 steps) to 14 s (6 steps) on 16 vCPUs (AMD EPYC), summing to 82 s.", "r²SCAN+rVV10 single point with band energies, 2 runs (6 atoms, 24 k-points, cell with vacuum): 8 s (bands at 42 k-points) and 11 s (bands at 79 k-points) on 16 vCPUs (AMD EPYC).", "HSE06 single point with band energies (6 atoms, 32 k-points, bands at 2 k-points, cell with vacuum): 24 s on 32 vCPUs (AMD EPYC).", "HSE06 single point with band energies (6 atoms, 112 k-points, bands at 6 k-points): 23 s on 16 vCPUs (AMD EPYC).", "Together these used 67 vCPU-minutes."]}}